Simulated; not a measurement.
{"guest": "F", "face": "Rh(100)", "about": "F on the face and between the atoms under it. That bears on whether it gathers at the face of a growing film of Rh, or is buried in it.", "coverage": "3 F atoms in the cell, or 5.2 on each nm². One goes under the face while the others stay on their sites.", "method": "Plane-wave PAW DFT in VASP 6.6.1, with its usual datasets at 450 eV. rev-vdW-DF2 made the structures, from the proposals of the learned potential PET-MAD. RPBE, BEEF-vdW and r²SCAN+rVV10 are single points on those, with all lengths scaled to each one's own lattice. The face is an ideal one, in a small cell with no other defect, and energies are electronic unless they say otherwise. The slab is Rh48, 9.4 Å thick with its lowest 16 atoms held, in a cell of 0.58 nm² by 23 Å. Its k-mesh is 3×3 for structures and 5×5 for energies, which are extrapolated from a Gaussian smearing of 0.2 eV, and have a dipole correction. The slab's runs have no spin, and each state was tested for a magnet from one start in rev-vdW-DF2. Against rev-vdW-DF2's, lengths are +1.2% in RPBE, +1.2% in BEEF-vdW, -0.3% in r²SCAN+rVV10. A depth is measured from the surface that a ball of radius 4 Å traces as it rolls over the film's nuclei. An atom is on the face where that is negative, shallow down to 2.15 Å, and deep from there to 4.3 Å.", "search": "PET-MAD relaxed 64 layers on the lone atom's sites, and DFT 3 of them. The layer is the lowest whose atoms all stay apart and on the face. The atom that goes under is PET-MAD's most weakly bound, among those whose removal moves no other by over 0.9 Å, if there are any. PET-MAD relaxed 305 starts of that atom, on the face and under it, and found 23 minima that leave the other atoms on their sites. DFT relaxed the lowest few of each zone, and also started in up to three shallow holes where PET-MAD has no minimum. A zone's state is the lowest that ended there. Any structure in which whole planes of the film had slid was set aside, even if lower, since these values are for the unfaulted film.", "known_errors": ["Our check against measurements, mostly quoted ones, had only lone atoms in pure metals, with no halogen and only two on a lattice site. It added the interstitials' zero-point energies. For the deepest H's energy against the enthalpy of solution in the bulk, in 14 cases (H), rev-vdW-DF2 was off by a mean 0.11 eV (24% of their mean size), and by 21% in the changes between them, which met our mark. The first figure is 42% in RPBE, 52% in BEEF-vdW and 23% in r²SCAN+rVV10. For the face's state against the deepest, beside the enthalpy of segregation, in 15 cases (C, S, Si and H), rev-vdW-DF2 was off by a mean 0.29 eV (23% of their mean size), and by 56% in the changes between them, which missed our mark. The first figure is 25% in RPBE, 25% in BEEF-vdW and 30% in r²SCAN+rVV10. Those on a lattice site were off by 0.70 eV (50%) and 0.75 eV (79%), against measurements that we had marked beforehand as weak.", "In random samples, the differences between a case's states and tops moved by a mean 0.01 eV (1% of their mean size) and at most 0.10 eV, in 174 cases, with two more k-points each way in rev-vdW-DF2. Lone atoms' formation energies then moved by a mean 0.01 eV (1% of their mean size) and at most 0.14 eV, in 171 cases. The Bader charges' grid wasn't tested.", "Our DFT code, a second code with its own datasets, differed on the energies between states and tops by a mean 0.02 eV (1% of their mean size) and at most 0.14 eV, in 122 cases, and in r²SCAN+rVV10 by a mean 0.02 eV (1% of their mean size) and at most 0.15 eV, in 122 cases. It didn't repeat the formation energies.", "On lattice sites, a larger slab moved those differences in rev-vdW-DF2 by a mean 0.11 eV (13% of their mean size) and at most 0.53 eV, in 18 cases, and the formation energies by a mean 0.09 eV (5% of their mean size) and at most 0.59 eV, in 20 cases.", "Between the atoms, a larger slab moved those differences in rev-vdW-DF2 by a mean 0.08 eV (4% of their mean size) and at most 0.37 eV, in 9 cases, and the formation energies by a mean 0.05 eV (4% of their mean size) and at most 0.20 eV, in 9 cases.", "With three times the starts, on the same potential, 1 of 119 states and 1 of 15 tops were new or over 0.05 eV lower."], "states": {"on the face": {"mean_formation_energy_eV": {"from": "HF less ½ H2, in the gas", "rev-vdW-DF2": -0.2, "RPBE": 0.1, "BEEF-vdW": -0.12, "r²SCAN+rVV10": -0.37, "range": "0.47 eV, 238% of their mean size", "signs": "differ"}, "in_rev-vdW-DF2": {"depth_Å": -1.79, "height_over_the_clean_face's_outermost_atoms_Å": 1.6, "nearest_neighbours_Å": {"Rh": [2.09, 2.09]}, "nearest_other_guest_Å": 2.81, "bader_charge_e": -0.57, "largest_move_of_a_film_atom_Å": 0.07, "strain_energy_of_the_film_without_its_guests_on_the_structures_mesh_eV": 0.16, "wavenumbers_cm-1": "103 230 371", "it_and_its_neighbours_Å": "F 0.00 0.00 1.60; Rh 1.05 0.91 0.03; Rh -0.91 -1.05 0.03; F -3.64 3.64 1.60; F 1.99 -1.99 1.57"}}, "shallow": "No minimum was found that leaves the other atoms on their sites. DFT's starts there ended 1 on the face, 1 with a further guest on another site and 3 with one of the film's atoms moved by over 1.5 Å. The lowest structure at that depth, with one of the film's atoms moved by over 1.5 Å, lies +4.60 eV from the state on the face, in rev-vdW-DF2 on the structures' mesh.", "deep": "No minimum was found that leaves the other atoms on their sites. DFT's starts there ended 6 with one of the film's atoms moved by over 1.5 Å and 1 with a further guest on another site. The lowest structure at that depth, with a further guest on another site, lies +5.20 eV from the state on the face, in rev-vdW-DF2 on the structures' mesh."}, "run_times": ["rev-vdW-DF2 single points on a crystal at several volumes in VASP (1 atoms): 361 s on 16 vCPUs (AMD EPYC).", "RPBE single points on a crystal at several volumes in VASP (1 atoms): 28 s on 16 vCPUs (Intel Xeon).", "BEEF-vdW single points on a crystal at several volumes in VASP (1 atoms): 242 s on 16 vCPUs (Intel Xeon).", "r²SCAN+rVV10 single points on a crystal at several volumes in VASP (1 atoms): 82 s on 16 vCPUs (AMD EPYC).", "a search with the learned potential PET-MAD, 6 runs (48 to 51 atoms): 21 to 704 s each on 16 vCPUs (AMD EPYC, Intel Xeon).", "rev-vdW-DF2 relaxation of a slab in VASP, with the learned potential PET-MAD choosing the steps, 21 runs (48 to 51 atoms): 665 to 4,249 s each on 16 vCPUs (AMD EPYC, Intel Xeon).", "rev-vdW-DF2 single point on a slab in VASP, with Bader's charges by critic2, 4 runs (48 to 51 atoms): 1,003 to 2,649 s each on 16 vCPUs (AMD EPYC, Intel Xeon).", "RPBE, BEEF-vdW and r²SCAN+rVV10 single points on a slab in VASP, 2 runs (48 to 51 atoms): 4,822 to 6,741 s each on 16 vCPUs (AMD EPYC).", "rev-vdW-DF2 test for spin in VASP (48 atoms): 4,755 s on 16 vCPUs (AMD EPYC).", "rev-vdW-DF2 test for spin, force constants of a guest, and single point without it in VASP (51 atoms): 2,412 s on 16 vCPUs (AMD EPYC).", "rev-vdW-DF2 relaxation of a molecule, and its single points in four functionals, in VASP, 2 runs (2 atoms): 132 to 278 s each on 16 vCPUs (AMD EPYC, Intel Xeon)."]}